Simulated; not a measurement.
{"formula": "Ni5Ga", "space_group": "C2/m", "property": "magnetic ground state among collinear orders", "method": {"name": "r²SCAN", "program": "dft", "known_error": "On metals of V to Ni other than oxides and halides in our tests, it told rightly whether a magnet has a net moment or is an antiferromagnet in 82 of 96, made strong magnets' net moments 14% too large on average, and gave moments to 13 of 22 that have no magnetic order. Its competing phases and elements may have used any of our builds. Put on one zero, their energies agreed within 0.13 meV per atom in nine of ten, but about one magnetic run in fifty ended in another state."}, "notes": ["The moments are spins alone, and a site's is that within a sphere whose radius is about 0.4 of its atom's shortest bond.", "A label such as Ni1 counts that element's sites, in the structure's order.", "Moments that are too large can reverse the polarisation's sign, as they do in iron.", "In our tests r²SCAN made most magnetic metals' net moments too large, a few by over half. A weak moment can be several times too large, and even a large one may not be real."], "caution": "Some of these results are doubtful; see the notes after them.", "structure": {"cell": {"a": 7.814, "b": 3.532, "c": 4.971, "beta": 107.62}, "sites": [["Ni", "2a", 0, 0, 0], ["Ni", "4i", 0.3326, 0, 0.1616], ["Ni", "4i", 0.3334, 0, 0.6698], ["Ga", "2c", 0, 0, 0.5]], "relaxed_in": "r²SCAN", "starting_structure": "a calculated one from the Alexandria database"}, "values": {"magnetic_order": "ferromagnetic", "kind_of_order_is_decided_in_this_method": true, "net_moment_μB_per_formula_unit": 2.3, "magnetisation_T": 0.41, "site_moments_μB": {"Ni1": 0.57, "Ni2": 0.58, "Ni3": 0.42}, "spin_polarisation_at_fermi_level_percent": -59, "list_of_orders": [{"order": "parallel spins", "energy_meV_per_magnetic_atom": 0}, {"order": "spins opposed in none of the Ni2–Ni2 pairs at 2.47 Å, none of the Ni1–Ni3 pairs at 2.49 Å and all of the Ni3–Ni3 pairs at 2.52 Å", "energy_meV_per_magnetic_atom": 17.2}, {"order": "spins opposed in all of the Ni2–Ni2 pairs at 2.47 Å, none of the Ni1–Ni3 pairs at 2.49 Å and all of the Ni3–Ni3 pairs at 2.52 Å (0.2 μB on Ni)", "energy_meV_per_magnetic_atom": 28}]}, "ground_state": {"method": "r²SCAN", "program": "dft", "energy_above_hull_meV_per_atom": 30}, "notes_on_the_results": {"notes": ["By their coarse meshes of k-points, the list's energies can be several meV off.", "The polarisation is averaged over about 0.1 eV, and is negative since it favours the minority spin.", "Another structure of this formula, one from Alexandria in space group Cmmm, lies 13 meV per atom below the crystal.", "This is the lowest state found from 25 collinear starts. The list's distances and energies, per Ni, are from rougher runs with fewer k-points, on the structure relaxed from parallel spins. With the two compared states relaxed and with the full k-points, the best other state lies 15.5 meV per Ni higher. The list leaves out further states, from +29 up."]}}